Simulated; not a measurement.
{"material": "amorphous Si₈₁Zr₁₉ oxynitride with 65% N", "nominal_atomic_percent": {"N": 39.1, "O": 21.05, "Si": 32.28, "Zr": 7.57}, "how_its_cells_were_made": "The learned potential PET-MAD-S 1.6 cooled 6 melts of about 101 atoms (starting temperature 3700 to 4100 K) at 81 to 89 K/ps, with its pressure corrected to DFT's, to 45% of their starting temperature, and then to 300 K in a few ps. VASP, in r²SCAN+rVV10 without spin, then relaxed each glass's atoms and volume at 0 K. Springs kept the hot anions from pairing. So fast a quench leaves more disorder than a real glass has, and the composition may really crystallise or unmix.", "cell": "Number 6 of 6. One cell's values scatter about the glass's.", "atoms_in_the_cell": {"N": 40, "O": 22, "Si": 33, "Zr": 8}, "structure": {"method": "A learned potential's quench, last relaxed in r²SCAN+rVV10 by our DFT code.", "cubic_cell_side_angstrom": 10.85, "positions_angstrom": {"N": [[9.98, 9.17, 1.51], [8.11, 7.51, 0.05], [8.08, 3.92, 3.86], [9.98, 4.39, 1.9], [0.49, 0.55, 6.26], [5.74, 5.7, 0.12], [1.46, 4.73, 0.38], [3.78, 9.4, 5.4], [5.55, 2.43, 3.3], [4.78, 3.34, 0.73], [5.83, 8.07, 4.03], [3.74, 9.77, 0.07], [8.43, 9.19, 8.57], [5.0, 6.84, 6.41], [1.4, 10.31, 1.14], [5.86, 2.01, 8.66], [3.49, 1.41, 2.17], [2.09, 7.58, 0.29], [2.85, 4.83, 6.18], [4.45, 1.3, 6.26], [4.43, 5.34, 8.26], [10.5, 5.42, 4.43], [10.31, 0.06, 10.04], [8.5, 4.52, 6.47], [3.12, 8.59, 2.69], [5.64, 4.03, 5.66], [7.36, 3.59, 1.07], [5.79, 0.72, 0.56], [5.75, 5.15, 2.91], [10.2, 2.74, 10.48], [9.67, 0.04, 4.0], [6.23, 7.58, 8.96], [10.6, 8.21, 9.94], [9.5, 1.9, 7.8], [7.79, 9.38, 2.39], [5.66, 8.25, 0.97], [2.98, 5.69, 2.36], [1.18, 2.4, 1.56], [5.83, 9.39, 6.84], [3.76, 10.84, 8.21]], "O": [[6.21, 10.24, 9.35], [1.58, 0.79, 3.69], [1.08, 9.32, 4.56], [1.76, 9.28, 9.13], [8.82, 6.7, 8.33], [9.16, 0.97, 1.54], [6.92, 10.6, 4.47], [3.52, 2.94, 8.62], [7.86, 1.79, 5.51], [8.0, 1.32, 10.0], [7.25, 4.39, 8.61], [1.54, 6.44, 8.62], [3.76, 8.14, 8.59], [8.84, 6.82, 2.57], [10.47, 3.01, 5.35], [9.95, 4.59, 8.73], [2.73, 3.52, 3.85], [0.84, 3.0, 7.82], [5.23, 10.27, 2.55], [8.69, 10.38, 6.42], [0.6, 6.6, 2.32], [2.52, 7.17, 4.78]], "Si": [[0.03, 9.68, 0.17], [4.54, 5.18, 6.39], [10.27, 3.02, 8.84], [8.61, 5.16, 8.02], [0.24, 3.59, 0.82], [0.46, 10.82, 4.66], [6.47, 0.91, 9.86], [9.41, 1.25, 10.79], [9.0, 7.86, 9.46], [5.21, 9.94, 0.93], [9.19, 10.41, 2.42], [4.27, 1.62, 7.97], [5.1, 1.85, 1.68], [4.4, 10.43, 6.62], [5.2, 8.31, 5.59], [2.58, 9.04, 1.17], [10.12, 5.86, 2.84], [5.99, 4.53, 1.34], [4.86, 7.04, 8.13], [8.63, 8.11, 1.58], [1.78, 6.2, 1.24], [9.39, 4.26, 5.05], [1.33, 7.72, 9.58], [1.83, 0.92, 2.0], [8.31, 0.28, 5.09], [6.77, 9.12, 8.28], [6.24, 3.91, 3.99], [10.79, 2.08, 6.62], [6.43, 9.52, 3.37], [2.59, 8.72, 4.3], [3.37, 9.59, 9.27], [8.46, 3.79, 2.22], [6.42, 7.24, 10.66]], "Zr": [[1.86, 5.4, 4.34], [7.14, 2.92, 6.89], [2.29, 4.65, 8.08], [9.92, 10.53, 7.97], [3.8, 1.9, 4.3], [2.89, 3.64, 1.72], [5.41, 4.03, 9.57], [4.76, 7.04, 2.48]]}}, "density": {"method": "The volume that VASP's r²SCAN+rVV10 gave after the learned potential's quench.", "known_error": "It was 4% from the measured density (root mean square) in 45 oxide glasses and dense films.", "g_per_cm3": 3.34}, "thermal_conductivity": {"method": "Calculated by the harmonic theory of Allen and Feldman, in r²SCAN+rVV10 without spin, by our plane-wave PAW DFT code. That relaxed the cell's atoms again at its volume, to 0.003 eV/Å, and found its force constants by perturbation theory, at 500 eV and Γ. They were interpolated to 4×4×4 wavevectors, with the long-ranged forces of the Born charges. A mode's diffusivity sums its couplings to the others by the heat flux, and we gave that sum's delta function a Gaussian's standard deviation of 1.6 meV, which is four spacings of the lower half of the modes. The modes have Bose–Einstein statistics, and the structure is frozen at every temperature. Anharmonicity, the long free paths of sound waves, any electrons' heat and a film's interfaces are left out.", "known_error": "It usually reads low, and it failed its check on films. For about 55 bulk oxide glasses at room temperature, it gave a median 0.8 of the measured value, and 0.65 to 1.1 for eight in ten. About a quarter of those were measured as diffusivities, which we multiplied by our own heat capacities. For 19 oxide and nitride films the median was 0.8 too, but that range was 0.5 to 1.6, and it predicted the changes between one laboratory's films no better than assuming none. In–Zn and In–Ga–Zn oxides read 0.45 to 0.75, and no oxide of Hf or Zr could be checked. Other temperatures are nearly unchecked, and the cold values can be much lower still, as Si₃N₄'s was at 100 K.", "at_300_k_w_per_m_k": 0.995, "along_x_y_and_z_at_300_k_w_per_m_k": [0.933, 1.0, 1.05], "by_temperature_w_per_m_k": {"100 K": 0.407, "150 K": 0.618, "200 K": 0.779, "250 K": 0.902, "300 K": 0.995, "400 K": 1.12, "500 K": 1.2, "600 K": 1.25}}, "dielectric_response": {"method": "Perturbation theory in r²SCAN+rVV10 by our DFT code, on a shifted 2×2×2 mesh, with the ions' part from the harmonic modes at Γ. One soft mode can dominate that part in a cell.", "known_error": "These weren't themselves checked against measurements. In 356 oxide cells both constants were a median 2% above those of a method in VASP, whose static constant erred by about 25% against measured oxides. That one was 1.6 to 1.8 times too high for five of nine films with much La or Zr, and only 0.4 to 0.6 of the four highest measured constants, those of Nb₂O₅, SrTa₂O₆, LaLuO₃ and a bismuth borate.", "electronic_dielectric_constant": 3.95, "static_dielectric_constant": 9.77, "mean_born_charges_e": {"N": -2.48, "O": -2.09, "Si": 3.31, "Zr": 4.48}}, "run_times": ["r²SCAN+rVV10 relaxation, perturbation theory with a field and Allen–Feldman sums in our DFT code (103 atoms): 377 s on 16 vCPUs (AMD EPYC)."]}